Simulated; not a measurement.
{"material": "amorphous SiO₂/largely crystalline HfO₂ with an oxide layer of 50% Ca and 50% Mg", "family": "dipole layers between amorphous silica and largely crystalline hafnia", "design": {"dopant": "Mg", "codopant": "Ca", "share": 50}, "added_cations_1e14_per_cm2": {"Ca": 3.63, "Mg": 3.63}, "method": "Learned potentials made this structure. NEP89 quenched the two films, and PET-MAD relaxed them, and then, with every mass set to 25 u, melted the middle of the stack at 5000 K, held it at 3200 K for 4.5 ps, cooled it to 1400 K in 9 ps and then to 100 K, and relaxed it. r²SCAN at 500 eV (PAW, Γ point, dipole correction) then relaxed it for up to 12 steps, towards 0.12 eV/Å. Atoms tagged 0 stayed where the potentials put them, and those tagged 2 moved as one body. The undoped stacks' and crystalline oxides' values were calculated beforehand in the DFT code, with the same PAW files. A threshold shift is the vacuum step of a blank, which is the same stack with a layer of HfO₂, less this stack's.", "check_against_measurements": "This method missed its check: for six elements, differences between mean shifts were 0.32 V off, where 0.25 was allowed and predicting no change gives 0.44. That supports a large change's direction, and not its size. The other quantities are unchecked. No measured shift was compared for Ca.", "limits": "There is no silicon channel, gate metal or fixed charge, and the layer was put at the interface by hand. The potentials have no explicit long-range electrostatics. PET-MAD's energies favour large dipoles more than r²SCAN's do, so it probably exaggerates differences between layers. The slab's free faces can set its gap. The melt's height is fixed by an assumed volume for each oxide, which the added thickness mostly repeats.", "note": "This is one small glass. Its step scatters from glass to glass by 0.6 to 1.2 V, depending on the layer, so only the mean of many is a prediction. A state's shares are as the DFT code divides it among the atoms, and another division would give other shares.", "zero_of_the_shifts": "The blank only adds HfO₂ to HfO₂, which should shift nothing, yet its vacuum step lies 0.26 ± 0.05 V from that of the stack with no layer, for an unknown cause. So the zero of these shifts is unsure by about that much, and those from the blank were mostly more negative than the measured ones.", "threshold_shift_of_all_cells_V": {"mean": -0.598, "standard_error": 0.076, "cells": 128, "mean_from_the_stack_with_no_layer": -0.333}, "r2SCAN": {"vacuum_step_hafnia_less_silica_eV": -1.316, "slab_gap_eV": 3.731, "highest_filled_state_shares": {"O": 0.95, "Si": 0.04, "Hf": 0.0, "Mg": 0.01, "Ca": 0.0}, "lowest_empty_state_shares": {"O": 0.54, "Si": 0.05, "Hf": 0.3, "Mg": 0.05, "Ca": 0.06}, "threshold_shift_V": -0.146, "largest_force_left_eV_per_angstrom": 0.046, "dopants": {"Ca": {"effective_coordination_number": 4.91, "oxygen_bond_angstrom": 2.37, "share_of_its_oxygens_on_Si": 0.89, "share_of_its_oxygens_on_Hf": 0.26}, "Mg": {"effective_coordination_number": 4.23, "oxygen_bond_angstrom": 2.007, "share_of_its_oxygens_on_Si": 0.38, "share_of_its_oxygens_on_Hf": 0.69}}, "Si_O_Si_bridges": 40, "oxygens_on_one_Si": 16, "O_O_bonds": 0}, "structure_from_the_learned_potentials": {"cell_angstrom": [10.5, 10.5, 28.0], "elements": "O Si O O O O O O O O O O O Si Si Si O O Si Si O O O O Si Si O Si Si O Si O Si O O O O Si O Si Si O O O Si O O O O O Si O O O O O O O Si O Si O Si O O Si Si Si Si O O O Hf O O Hf Hf O O O O O O O O O O O O Hf O O O Hf O Hf O O O O O O Hf O Hf O O Hf Hf Hf O O Hf O O O Hf Hf O O O O Hf O Hf Hf O Hf O Hf O Hf O O Hf Hf O O O Hf O O O Hf O Mg O O Ca O Mg O O O Mg Ca Ca O Ca Mg", "tags": "0110011100010000110011011111000110010011100000101001011000011110001100111112112222211121222111121121222111221121222211221121212211222112221112121111111111111111", "positions_angstrom": [[9.02, 7.674, 5.934], [7.363, 8.305, 13.891], [0.759, 7.427, 10.479], [6.569, 7.898, 8.544], [5.704, 0.952, 7.586], [8.615, 7.169, 13.862], [6.862, 10.226, 9.815], [2.816, 1.512, 9.758], [7.184, 9.766, 5.996], [5.627, 4.313, 5.368], [6.888, 3.154, 7.253], [0.99, 2.833, 11.121], [9.786, 10.264, 5.894], [10.114, 6.482, 6.272], [3.222, 9.884, 6.214], [6.782, 3.162, 5.625], [6.781, 8.514, 15.448], [0.351, 5.034, 12.312], [4.653, 4.762, 6.634], [9.652, 3.538, 5.909], [3.462, 3.002, 11.912], [0.858, 0.323, 14.305], [3.261, 10.345, 7.766], [5.84, 2.338, 9.636], [3.861, 3.521, 13.398], [2.21, 6.802, 9.863], [1.361, 9.8, 9.818], [1.48, 10.04, 13.017], [9.175, 4.836, 8.531], [6.327, 1.685, 5.134], [5.993, 0.391, 6.062], [6.114, 7.876, 12.928], [0.135, 8.946, 10.516], [0.166, 2.249, 5.767], [3.303, 5.57, 6.21], [8.243, 9.644, 13.648], [5.41, 5.811, 7.6], [2.508, 6.942, 6.626], [3.364, 7.324, 10.853], [6.799, 1.26, 10.456], [7.716, 8.971, 9.239], [2.224, 7.022, 8.219], [3.272, 8.268, 6.134], [9.987, 6.098, 7.864], [8.67, 9.215, 6.425], [1.891, 0.118, 5.593], [8.174, 1.92, 10.789], [4.352, 3.371, 7.47], [5.844, 0.986, 11.801], [10.084, 5.055, 5.462], [0.534, 0.724, 6.297], [9.843, 4.449, 9.969], [1.067, 7.062, 5.915], [0.234, 9.439, 12.098], [4.333, 5.06, 13.385], [8.748, 9.251, 8.046], [8.274, 3.358, 5.053], [9.363, 3.619, 7.492], [5.638, 2.512, 8.059], [2.348, 0.669, 12.174], [6.178, 1.397, 13.355], [5.758, 6.018, 10.237], [0.717, 4.464, 10.862], [4.597, 10.316, 5.494], [0.81, 0.624, 7.926], [6.348, 6.304, 8.8], [2.386, 2.014, 11.244], [8.818, 5.816, 14.809], [2.168, 0.381, 8.816], [7.698, 5.417, 8.795], [9.006, 8.74, 10.331], [1.944, 5.181, 10.091], [1.85, 9.763, 18.741], [1.506, 3.318, 16.97], [5.089, 8.693, 17.228], [1.901, 0.692, 22.514], [10.219, 2.337, 17.755], [6.988, 5.997, 18.864], [3.65, 7.09, 22.946], [3.65, 9.897, 22.887], [7.149, 9.899, 22.894], [7.152, 1.841, 22.945], [3.65, 4.648, 22.892], [10.163, 1.943, 15.733], [0.33, 3.377, 19.342], [1.862, 8.414, 17.284], [8.89, 4.695, 20.938], [2.63, 3.206, 14.493], [8.899, 7.416, 21.131], [8.9, 0.694, 22.517], [5.399, 9.943, 20.933], [7.719, 1.755, 13.648], [9.294, 9.727, 16.558], [6.978, 2.166, 17.794], [0.164, 8.919, 19.299], [1.901, 5.942, 22.519], [3.598, 6.015, 19.114], [10.419, 5.931, 15.271], [8.889, 9.943, 20.933], [7.111, 8.81, 19.015], [7.148, 4.65, 22.9], [5.399, 4.694, 20.938], [5.402, 0.693, 22.518], [3.53, 0.565, 15.953], [5.315, 4.712, 18.74], [3.581, 8.822, 19.252], [3.65, 1.838, 22.944], [0.151, 3.279, 21.419], [1.865, 1.55, 15.722], [1.99, 4.617, 18.703], [1.898, 4.69, 20.936], [1.283, 0.832, 17.665], [3.652, 8.528, 21.416], [1.901, 2.164, 21.127], [5.4, 7.415, 21.133], [1.898, 9.939, 20.931], [3.559, 7.273, 17.621], [8.9, 5.293, 18.872], [0.148, 9.898, 22.884], [0.151, 7.09, 22.944], [8.748, 1.085, 18.426], [5.575, 0.771, 17.972], [0.151, 8.527, 21.415], [7.192, 0.97, 16.051], [7.15, 3.284, 21.422], [8.925, 9.5, 18.498], [7.152, 7.092, 22.947], [3.651, 3.279, 21.418], [0.313, 5.863, 18.688], [8.878, 0.454, 15.031], [0.152, 1.839, 22.944], [8.899, 5.944, 22.522], [5.403, 2.166, 21.133], [6.924, 3.395, 19.379], [6.883, 7.358, 17.252], [5.401, 5.943, 22.522], [8.9, 2.167, 21.13], [0.149, 4.648, 22.89], [5.479, 0.107, 14.066], [5.417, 10.348, 16.083], [3.66, 3.494, 19.238], [1.9, 7.413, 21.129], [5.766, 3.555, 17.075], [7.15, 8.533, 21.419], [2.28, 5.843, 16.872], [5.352, 9.696, 19.025], [7.73, 5.984, 16.011], [8.282, 4.536, 14.029], [8.941, 3.253, 12.311], [5.244, 2.701, 13.836], [4.849, 6.298, 11.819], [8.933, 7.376, 17.83], [2.415, 8.791, 13.327], [8.787, 3.755, 17.57], [1.516, 4.668, 15.515], [0.495, 7.134, 12.984], [4.458, 9.351, 12.317], [5.195, 6.135, 17.021], [6.105, 4.624, 15.124], [0.356, 7.064, 17.101]]}, "structure_after_r2SCAN": {"cell_angstrom": [10.5, 10.5, 28.0], "elements": "O Si O O O O O O O O O O O Si Si Si O O Si Si O O O O Si Si O Si Si O Si O Si O O O O Si O Si Si O O O Si O O O O O Si O O O O O O O Si O Si O Si O O Si Si Si Si O O O Hf O O Hf Hf O O O O O O O O O O O O Hf O O O Hf O Hf O O O O O O Hf O Hf O O Hf Hf Hf O O Hf O O O Hf Hf O O O O Hf O Hf Hf O Hf O Hf O Hf O O Hf Hf O O O Hf O O O Hf O Mg O O Ca O Mg O O O Mg Ca Ca O Ca Mg", "tags": "0110011100010000110011011111000110010011100000101001011000011110001100111112112222211121222111121121222111221121222211221121212211222112221112121111111111111111", "positions_angstrom": [[9.02, 7.674, 5.934], [7.064, 8.282, 13.714], [0.72, 7.417, 10.455], [6.569, 7.898, 8.544], [5.704, 0.952, 7.586], [8.309, 7.15, 13.67], [6.812, 10.188, 9.773], [2.789, 1.516, 9.747], [7.184, 9.766, 5.996], [5.627, 4.313, 5.368], [6.888, 3.154, 7.253], [0.882, 2.811, 11.079], [9.786, 10.264, 5.894], [10.114, 6.482, 6.272], [3.222, 9.884, 6.214], [6.782, 3.162, 5.625], [6.465, 8.474, 15.26], [0.328, 5.012, 12.35], [4.653, 4.762, 6.634], [9.652, 3.538, 5.909], [3.336, 3.031, 11.807], [0.633, 0.29, 14.195], [3.261, 10.345, 7.766], [5.861, 2.363, 9.623], [3.638, 3.519, 13.316], [2.171, 6.794, 9.853], [1.358, 9.775, 9.795], [1.33, 10.026, 12.957], [9.175, 4.836, 8.531], [6.327, 1.685, 5.134], [5.993, 0.391, 6.062], [5.834, 7.834, 12.752], [0.091, 8.932, 10.452], [0.166, 2.249, 5.767], [3.303, 5.57, 6.21], [7.935, 9.613, 13.435], [5.41, 5.811, 7.6], [2.508, 6.942, 6.626], [3.334, 7.363, 10.799], [6.75, 1.21, 10.418], [7.697, 8.955, 9.22], [2.224, 7.022, 8.219], [3.272, 8.268, 6.134], [9.987, 6.098, 7.864], [8.67, 9.215, 6.425], [1.891, 0.118, 5.593], [8.158, 1.789, 10.768], [4.352, 3.371, 7.47], [5.674, 0.962, 11.663], [10.084, 5.055, 5.462], [0.534, 0.724, 6.297], [9.802, 4.474, 9.988], [1.067, 7.062, 5.915], [0.099, 9.464, 12.012], [4.155, 5.041, 13.322], [8.748, 9.251, 8.046], [8.274, 3.358, 5.053], [9.363, 3.619, 7.492], [5.638, 2.512, 8.059], [2.228, 0.659, 12.14], [5.899, 1.353, 13.231], [5.736, 6.004, 10.223], [0.67, 4.459, 10.884], [4.597, 10.316, 5.494], [0.81, 0.624, 7.926], [6.348, 6.304, 8.8], [2.276, 2.0, 11.209], [8.48, 5.801, 14.612], [2.168, 0.381, 8.816], [7.698, 5.417, 8.795], [8.964, 8.674, 10.296], [1.901, 5.182, 10.119], [1.424, 9.688, 18.49], [1.086, 3.299, 16.745], [4.672, 8.604, 16.981], [1.453, 0.607, 22.267], [9.8, 2.276, 17.501], [6.577, 5.899, 18.629], [3.202, 7.006, 22.699], [3.202, 9.813, 22.64], [6.701, 9.815, 22.647], [6.704, 1.756, 22.698], [3.203, 4.564, 22.645], [9.803, 1.916, 15.479], [-0.126, 3.322, 19.093], [1.444, 8.358, 17.032], [8.443, 4.61, 20.691], [2.361, 3.196, 14.332], [8.451, 7.331, 20.883], [8.452, 0.609, 22.27], [4.951, 9.858, 20.686], [7.431, 1.74, 13.535], [8.958, 9.674, 16.364], [6.572, 2.071, 17.576], [-0.26, 8.857, 19.057], [1.453, 5.858, 22.272], [3.175, 5.946, 18.873], [10.061, 5.928, 15.092], [8.442, 9.859, 20.685], [6.667, 8.734, 18.776], [6.7, 4.566, 22.653], [4.952, 4.61, 20.69], [4.954, 0.608, 22.271], [3.204, 0.541, 15.75], [4.89, 4.621, 18.497], [3.141, 8.734, 19.005], [3.202, 1.754, 22.697], [-0.297, 3.194, 21.171], [1.559, 1.543, 15.573], [1.56, 4.559, 18.462], [1.45, 4.606, 20.689], [0.918, 0.805, 17.462], [3.204, 8.444, 21.168], [1.453, 2.079, 20.88], [4.953, 7.331, 20.886], [1.45, 9.854, 20.684], [3.144, 7.189, 17.369], [8.485, 5.205, 18.633], [-0.3, 9.813, 22.637], [-0.297, 7.006, 22.697], [8.355, 1.018, 18.204], [5.185, 0.68, 17.762], [-0.297, 8.443, 21.167], [6.826, 0.883, 15.854], [6.703, 3.199, 21.174], [8.497, 9.426, 18.286], [6.704, 7.007, 22.7], [3.203, 3.195, 21.171], [-0.109, 5.806, 18.455], [8.536, 0.406, 14.851], [-0.296, 1.754, 22.696], [8.451, 5.86, 22.274], [4.955, 2.081, 20.885], [6.493, 3.306, 19.145], [6.467, 7.284, 17.047], [4.954, 5.859, 22.275], [8.453, 2.083, 20.883], [-0.299, 4.564, 22.642], [5.169, 0.044, 13.867], [5.049, 10.267, 15.874], [3.218, 3.416, 18.985], [1.452, 7.328, 20.882], [5.349, 3.45, 16.855], [6.702, 8.448, 21.171], [1.875, 5.779, 16.634], [4.906, 9.608, 18.787], [7.381, 5.953, 15.8], [7.99, 4.516, 13.823], [8.809, 3.186, 12.252], [4.973, 2.636, 13.757], [4.79, 6.299, 11.789], [8.51, 7.324, 17.637], [2.225, 8.749, 13.26], [8.35, 3.676, 17.312], [1.142, 4.629, 15.252], [0.215, 7.164, 12.934], [4.204, 9.291, 12.076], [4.798, 6.042, 16.794], [5.841, 4.532, 14.97], [-0.067, 7.025, 16.893]]}, "run_times": ["melt and quench of 2 cells with the learned potential PET-MAD, 64 runs (160 atoms): 2,110 to 10,808 s each on 4 vCPUs (AMD EPYC, Intel Xeon).", "r²SCAN relaxation, 128 runs (160 atoms): 82 to 822 s each on 16 vCPUs (AMD EPYC, Intel Xeon).", "HSE06 single point, 4 runs (160 atoms): 378 to 899 s each on 16 vCPUs (AMD EPYC, Intel Xeon)."]}